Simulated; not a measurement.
{"formula": "PdRhTiSe4", "space_group": "Cm", "property": "electric field gradients and quadrupole couplings", "method": {"name": "r²SCAN", "program": "dft", "known_error": "In our tests on 74 crystals, 83 quadrupole couplings of various elements lay typically 10% from the measured ones, and within 25% four times in five, though small ones can be far off."}, "notes": ["The gradients are for atoms at rest. Vzz is the tensor's principal value of largest size. A coupling is the size of eQVzz/h, for the isotope's tabulated quadrupole moment Q (Stone, IAEA, INDC(NDS)-0833, 2021). A site's number counts its element's sites in the structure's order."], "caution": "Some of these results are doubtful; see the notes after them.", "values": {"sites": {"Pd": {"Vzz_1e21_V_per_m2": null}, "Rh": {"Vzz_1e21_V_per_m2": -1.72, "asymmetry": 0.41}, "Ti": {"Vzz_1e21_V_per_m2": -1.78, "asymmetry": 0.3, "Vzz_axis": "at 25° to its shortest bond (to Se)", "isotope": "49Ti", "quadrupole_coupling_size_MHz": 10.6, "highest_NQR_line_MHz": 2.25}, "Se1": {"Vzz_1e21_V_per_m2": 18.5, "asymmetry": 0.62}, "Se2": {"Vzz_1e21_V_per_m2": 17.1, "asymmetry": 0.38}, "Se3": {"Vzz_1e21_V_per_m2": -11.5, "asymmetry": 0.61}, "Se4": {"Vzz_1e21_V_per_m2": -23.2, "asymmetry": 0.46}}}, "structure": {"cell": {"a": 13.457, "b": 3.64, "c": 6.16, "beta": 115.98}, "sites": [["Pd", "2a", 0, 0, 0], ["Rh", "2a", 0.2617, 0, 0.3017], ["Ti", "2a", 0.7513, 0, 0.696], ["Se", "2a", 0.1187, 0, 0.4617], ["Se", "2a", 0.3574, 0, 0.0249], ["Se", "2a", 0.6499, 0, 0.0024], ["Se", "2a", 0.8913, 0, 0.5456]], "relaxed_in": "r²SCAN", "starting_structure": "a calculated one from the Open Quantum Materials Database"}, "ground_state": {"method": "r²SCAN", "program": "dft", "energy_above_hull_meV_per_atom": 10, "magnetic_order": "none"}, "notes_on_the_results": {"notes": ["In 10²¹ V/m², Vzz comes out as +0.58 (asymmetry 0.65) at Pd. That isn't given as a value, since it's what is left of large parts that cancel, on which our codes have disagreed.", "At Rh, Se1, Se2, Se3 and Se4, a coarser mesh of k-points may change the gradient by up to a quarter, or by 0.04 × 10²¹ V/m² where it is small."]}, "run_times": {"this_property": ["r²SCAN single point with electric field gradients, 2 runs (7 atoms): 31 s (1,536 k-points) and 53 s (3,000 k-points) on 16 vCPUs (AMD EPYC)."]}}